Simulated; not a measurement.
{"material": "amorphous SiO₂/largely crystalline HfO₂ with an oxide layer of 75% Nd and 25% Mo", "family": "dipole layers between amorphous silica and largely crystalline hafnia", "design": {"dopant": "Nd", "codopant": "Mo", "share": 25}, "added_cations_1e14_per_cm2": {"Mo": 1.81, "Nd": 5.44}, "method": "Learned potentials made this structure. NEP89 quenched the two films, and PET-MAD relaxed them, and then, with every mass set to 25 u, melted the middle of the stack at 5000 K, held it at 3200 K for 4.5 ps, cooled it to 1400 K in 9 ps and then to 100 K, and relaxed it. r²SCAN in our DFT code at 500 eV (PAW, Γ point, dipole correction) then relaxed it for up to 12 steps, towards 0.12 eV/Å. Atoms tagged 0 stayed where the potentials put them, and those tagged 2 moved as one body. The undoped stacks' and crystalline oxides' values were calculated beforehand in our DFT code, with the same PAW files. A threshold shift is the vacuum step of a blank, which is the same stack with a layer of HfO₂, less this stack's. The learned potential is poor for open 4f shells, so it melted La in place of Nd, and only the DFT relaxation tells the two apart. There Nd is trivalent, with its 4f electrons held in the core, so their levels are left out of the gap.", "check_against_measurements": "This method missed its check: for six elements, differences between mean shifts were 0.32 V off, where 0.25 was allowed and predicting no change gives 0.44. That supports a large change's direction, and not its size. The other quantities are unchecked. No measured shift was compared for Mo. No measured shift was compared for Nd.", "limits": "There is no silicon channel, gate metal or fixed charge, and the layer was put at the interface by hand. The potentials have no explicit long-range electrostatics. PET-MAD's energies favour large dipoles more than r²SCAN's do, so it probably exaggerates differences between layers. The slab's free faces can set its gap. The melt's height is fixed by an assumed volume for each oxide, which the added thickness mostly repeats.", "note": "This is one small glass. Its step scatters from glass to glass by 0.6 to 1.2 V, depending on the layer, so only the mean of many is a prediction. A state's shares are as our DFT code divides it among the atoms, and another division would give other shares.", "caution": "Some of these results are doubtful; see the notes after them.", "zero_of_the_shifts": "The blank only adds HfO₂ to HfO₂, which should shift nothing, yet its vacuum step lies 0.26 ± 0.05 V from that of the stack with no layer, for an unknown cause. So the zero of these shifts is unsure by about that much, and those from the blank were mostly more negative than the measured ones.", "threshold_shift_of_all_cells_V": {"mean": -0.444, "standard_error": 0.076, "cells": 126, "mean_from_the_stack_with_no_layer": -0.181}, "r2SCAN": {"vacuum_step_hafnia_less_silica_eV": -1.723, "slab_gap_eV": 2.863, "highest_filled_state_shares": {"Si": 0.01, "O": 0.94, "Hf": 0.0, "Mo": 0.0, "Nd": 0.04}, "lowest_empty_state_shares": {"Si": 0.0, "O": 0.39, "Hf": 0.01, "Mo": 0.57, "Nd": 0.03}, "threshold_shift_V": -0.298, "largest_force_left_eV_per_angstrom": 0.064, "dopants": {"Mo": {"effective_coordination_number": 4.16, "oxygen_bond_angstrom": 1.819, "share_of_its_oxygens_on_Si": 0.0, "share_of_its_oxygens_on_Hf": 0.56}, "Nd": {"effective_coordination_number": 5.62, "oxygen_bond_angstrom": 2.371, "share_of_its_oxygens_on_Si": 0.32, "share_of_its_oxygens_on_Hf": 0.55}}, "Si_O_Si_bridges": 43, "oxygens_on_one_Si": 10, "O_O_bonds": 0}, "structure_from_the_learned_potentials": {"cell_angstrom": [10.5, 10.5, 30.0], "elements": "Si O Si O Si O Si Si O O O Si O Si O O O Si O O O O Si O Si O O O O Si O O O O O O Si Si Si Si Si O O O O O Si O O O O O O O O O Si O O O Si Si O O O Si O Si O O Si Si O O Hf Hf O O Hf O Hf O O O O Hf Hf O Hf O Hf O O Hf O O O O O Hf O Hf O O O O Hf O O O O Hf O O Hf O O Hf Hf O O Hf O Hf Hf O Hf O O O Hf O O O Hf O O O O O O Hf Hf O O O O Mo O O O O Nd O O O O Nd O O O Nd Mo Nd Nd O Nd", "tags": "01010000111111011111110110011001001011101000011110000010000101001101001012122112212112211222111221112121111122121111221112221212122122122212122211111111111111111111111", "positions_angstrom": [[3.743, 9.258, 7.353], [5.321, 2.62, 11.281], [0.996, 9.025, 6.512], [3.386, 1.074, 10.49], [5.669, 6.847, 7.52], [3.729, 0.395, 7.567], [1.188, 6.043, 6.192], [9.689, 3.949, 5.961], [6.978, 4.46, 20.273], [9.727, 1.582, 13.017], [8.806, 3.974, 12.556], [8.753, 1.218, 9.414], [1.293, 7.276, 10.072], [2.359, 3.97, 11.843], [6.398, 7.084, 8.945], [7.766, 6.385, 13.216], [3.542, 3.623, 12.931], [7.599, 5.096, 12.292], [0.241, 4.914, 10.123], [8.81, 10.371, 10.254], [6.166, 4.494, 12.929], [0.883, 3.274, 12.077], [3.985, 4.706, 6.314], [5.547, 2.195, 13.964], [2.619, 10.496, 11.448], [5.349, 4.508, 5.388], [6.988, 3.467, 7.222], [9.197, 2.402, 10.479], [5.68, 3.927, 16.192], [10.188, 5.199, 8.627], [9.614, 4.097, 7.588], [9.832, 9.472, 12.48], [8.946, 6.193, 8.911], [3.477, 3.138, 6.552], [2.135, 5.554, 11.854], [4.702, 2.614, 8.634], [5.128, 3.209, 12.804], [4.317, 8.213, 15.879], [4.135, 2.455, 10.154], [4.295, 1.884, 7.25], [9.819, 2.814, 11.927], [2.595, 9.152, 6.204], [4.532, 5.652, 7.564], [8.241, 4.316, 5.256], [0.747, 9.041, 8.123], [2.998, 3.585, 10.398], [0.816, 6.147, 11.107], [8.204, 7.961, 10.732], [10.292, 6.616, 12.216], [8.18, 1.117, 6.218], [0.695, 7.567, 5.845], [9.844, 1.242, 8.227], [0.072, 10.287, 6.024], [0.232, 5.026, 5.375], [1.576, 9.77, 10.462], [2.716, 5.594, 5.789], [6.854, 4.629, 6.07], [5.634, 1.477, 6.437], [7.288, 1.22, 8.628], [8.009, 2.33, 15.581], [9.772, 1.103, 6.576], [8.467, 9.385, 11.475], [5.046, 8.304, 7.017], [3.22, 8.6, 8.746], [7.356, 5.432, 10.752], [7.726, 6.72, 9.817], [6.85, 6.189, 6.58], [1.709, 8.632, 9.354], [0.929, 5.877, 7.804], [10.278, 2.436, 5.777], [0.155, 0.23, 13.217], [7.044, 1.832, 7.132], [4.033, 10.049, 19.068], [3.003, 2.975, 22.732], [5.359, 1.057, 19.449], [1.754, 6.467, 24.318], [5.857, 4.722, 24.742], [8.951, 8.218, 20.947], [2.694, 9.934, 20.587], [0.608, 4.718, 24.744], [1.755, 2.969, 24.318], [6.536, 9.739, 19.533], [8.252, 2.969, 22.732], [9.302, 10.27, 18.994], [1.59, 2.938, 18.875], [9.666, 8.217, 23.214], [7.004, 2.97, 24.318], [3.933, 6.6, 18.991], [2.864, 2.986, 20.612], [0.61, 8.218, 24.738], [4.417, 8.221, 23.214], [5.531, 9.971, 22.928], [1.595, 4.683, 20.736], [1.786, 6.173, 16.639], [5.372, 8.141, 14.635], [0.609, 1.22, 24.741], [8.251, 6.473, 22.731], [3.309, 9.465, 15.71], [9.278, 6.124, 19.036], [5.169, 8.25, 19.163], [3.05, 4.723, 24.69], [2.729, 6.436, 20.574], [0.28, 6.466, 22.928], [0.518, 1.453, 17.081], [4.166, 8.244, 21.054], [8.423, 5.9, 15.673], [8.152, 10.138, 20.616], [9.44, 4.663, 21.12], [0.282, 2.97, 22.928], [3.001, 9.969, 22.73], [5.788, 0.576, 15.889], [9.667, 4.718, 23.215], [0.442, 4.475, 17.175], [4.096, 4.736, 21.023], [0.233, 1.248, 19.164], [5.279, 8.212, 17.179], [8.301, 1.223, 24.69], [1.753, 9.968, 24.315], [1.59, 10.152, 16.468], [4.164, 1.166, 21.124], [1.6, 8.218, 20.645], [9.667, 1.22, 23.214], [5.859, 1.22, 24.743], [7.003, 6.47, 24.317], [8.211, 2.967, 20.661], [3.051, 8.22, 24.688], [8.066, 6.254, 20.592], [3.051, 1.222, 24.683], [6.586, 6.908, 19.493], [8.298, 4.721, 24.686], [4.417, 4.721, 23.215], [1.633, 1.185, 20.693], [8.302, 8.22, 24.69], [8.251, 9.971, 22.732], [0.194, 4.639, 19.237], [5.53, 2.97, 22.929], [3.002, 6.47, 22.731], [5.86, 8.223, 24.741], [6.913, 1.421, 20.693], [0.278, 9.969, 22.928], [3.556, 6.769, 15.903], [4.419, 1.22, 23.212], [7.005, 9.97, 24.319], [5.53, 6.472, 22.927], [9.472, 1.225, 21.092], [0.741, 5.92, 14.986], [7.264, 9.788, 12.418], [2.032, 2.856, 16.824], [1.428, 6.279, 18.741], [1.583, 0.618, 12.558], [1.478, 3.037, 15.181], [0.401, 10.192, 14.734], [5.292, 4.751, 18.667], [1.46, 10.095, 18.59], [0.966, 8.168, 16.664], [6.502, 2.103, 17.975], [3.02, 4.36, 17.063], [5.393, 10.246, 13.544], [9.452, 2.936, 19.081], [3.058, 1.429, 16.726], [3.717, 9.651, 12.208], [9.732, 4.05, 15.282], [6.374, 2.202, 16.152], [6.291, 6.005, 15.028], [9.791, 7.467, 14.208], [4.251, 2.76, 19.162], [10.467, 8.182, 18.896]]}, "structure_after_r2SCAN": {"cell_angstrom": [10.5, 10.5, 30.0], "elements": "Si O Si O Si O Si Si O O O Si O Si O O O Si O O O O Si O Si O O O O Si O O O O O O Si Si Si Si Si O O O O O Si O O O O O O O O O Si O O O Si Si O O O Si O Si O O Si Si O O Hf Hf O O Hf O Hf O O O O Hf Hf O Hf O Hf O O Hf O O O O O Hf O Hf O O O O Hf O O O O Hf O O Hf O O Hf Hf O O Hf O Hf Hf O Hf O O O Hf O O O Hf O O O O O O Hf Hf O O O O Mo O O O O Nd O O O O Nd O O O Nd Mo Nd Nd O Nd", "tags": "01010000111111011111110110011001001011101000011110000010000101001101001012122112212112211222111221112121111122121111221112221212122122122212122211111111111111111111111", "positions_angstrom": [[3.743, 9.258, 7.353], [5.289, 2.577, 11.258], [0.996, 9.025, 6.512], [3.28, 1.103, 10.497], [5.669, 6.847, 7.52], [3.729, 0.395, 7.567], [1.188, 6.043, 6.192], [9.689, 3.949, 5.961], [6.577, 3.925, 19.998], [9.656, 1.493, 13.024], [8.77, 3.89, 12.54], [8.74, 1.157, 9.398], [1.351, 7.241, 10.079], [2.32, 3.913, 11.841], [6.398, 7.084, 8.945], [7.693, 6.292, 13.211], [3.493, 3.519, 12.931], [7.538, 5.008, 12.282], [0.256, 4.882, 10.103], [8.775, 10.273, 10.175], [6.152, 4.338, 12.981], [0.85, 3.18, 12.034], [3.985, 4.706, 6.314], [5.436, 1.985, 13.91], [2.537, 10.489, 11.432], [5.349, 4.508, 5.388], [6.988, 3.467, 7.222], [9.167, 2.318, 10.481], [5.593, 3.755, 16.067], [10.188, 5.199, 8.627], [9.614, 4.097, 7.588], [9.701, 9.373, 12.427], [8.946, 6.193, 8.911], [3.477, 3.138, 6.552], [2.088, 5.494, 11.9], [4.702, 2.614, 8.634], [5.07, 3.083, 12.793], [4.052, 7.743, 15.58], [4.092, 2.446, 10.141], [4.295, 1.884, 7.25], [9.793, 2.718, 11.913], [2.595, 9.152, 6.204], [4.532, 5.652, 7.564], [8.241, 4.316, 5.256], [0.747, 9.041, 8.123], [2.986, 3.605, 10.388], [0.817, 6.112, 11.092], [8.12, 7.88, 10.764], [10.24, 6.578, 12.139], [8.18, 1.117, 6.218], [0.695, 7.567, 5.845], [9.844, 1.242, 8.227], [0.072, 10.287, 6.024], [0.232, 5.026, 5.375], [1.516, 9.764, 10.43], [2.716, 5.594, 5.789], [6.854, 4.629, 6.07], [5.634, 1.477, 6.437], [7.288, 1.22, 8.628], [7.854, 2.054, 15.569], [9.772, 1.103, 6.576], [8.371, 9.332, 11.42], [5.046, 8.304, 7.017], [3.22, 8.6, 8.746], [7.316, 5.343, 10.734], [7.7, 6.655, 9.82], [6.85, 6.189, 6.58], [1.707, 8.611, 9.351], [0.929, 5.877, 7.804], [10.278, 2.436, 5.777], [0.042, 0.084, 13.177], [7.044, 1.832, 7.132], [3.655, 9.486, 18.719], [2.575, 2.411, 22.435], [4.96, 0.527, 19.131], [1.326, 5.903, 24.021], [5.429, 4.158, 24.445], [8.56, 7.665, 20.644], [2.311, 9.396, 20.277], [0.18, 4.154, 24.448], [1.327, 2.405, 24.021], [6.146, 9.191, 19.209], [7.824, 2.405, 22.435], [8.934, 9.702, 18.708], [1.192, 2.43, 18.667], [9.238, 7.653, 22.917], [6.576, 2.406, 24.022], [3.514, 6.082, 18.628], [2.45, 2.454, 20.338], [0.182, 7.654, 24.442], [3.989, 7.657, 22.917], [5.103, 9.407, 22.632], [1.19, 4.163, 20.508], [1.568, 5.688, 16.446], [5.12, 7.803, 14.349], [0.182, 0.656, 24.444], [7.823, 5.909, 22.435], [3.085, 9.021, 15.592], [8.904, 5.617, 18.767], [4.79, 7.694, 18.832], [2.622, 4.159, 24.393], [2.34, 5.91, 20.271], [-0.148, 5.902, 22.632], [0.211, 0.94, 16.897], [3.77, 7.684, 20.735], [8.396, 5.71, 15.608], [7.754, 9.576, 20.299], [9.025, 4.104, 20.828], [-0.146, 2.406, 22.631], [2.573, 9.405, 22.434], [5.624, 0.292, 15.756], [9.239, 4.154, 22.918], [0.149, 3.958, 16.959], [3.699, 4.21, 20.713], [-0.165, 0.719, 18.938], [5.096, 7.552, 16.839], [7.873, 0.659, 24.393], [1.325, 9.404, 24.018], [1.361, 9.692, 16.355], [3.781, 0.566, 20.81], [1.195, 7.678, 20.389], [9.239, 0.656, 22.917], [5.431, 0.656, 24.447], [6.575, 5.906, 24.02], [7.778, 2.414, 20.352], [2.624, 7.656, 24.392], [7.671, 5.708, 20.293], [2.623, 0.658, 24.386], [6.163, 6.336, 19.221], [7.87, 4.157, 24.39], [3.989, 4.157, 22.918], [1.239, 0.652, 20.462], [7.874, 7.656, 24.393], [7.823, 9.407, 22.436], [-0.195, 4.118, 19.0], [5.103, 2.406, 22.633], [2.574, 5.906, 22.435], [5.432, 7.659, 24.444], [6.505, 0.85, 20.388], [-0.15, 9.405, 22.631], [3.244, 6.339, 15.572], [3.991, 0.656, 22.916], [6.577, 9.406, 24.022], [5.102, 5.908, 22.63], [9.057, 0.672, 20.798], [0.57, 5.47, 14.782], [7.144, 9.805, 12.302], [1.676, 2.372, 16.618], [1.04, 5.765, 18.522], [1.473, 0.518, 12.564], [1.136, 2.568, 14.98], [0.248, 9.877, 14.631], [4.882, 4.202, 18.448], [1.091, 9.553, 18.436], [0.654, 7.693, 16.453], [6.127, 1.826, 17.818], [2.715, 3.866, 16.857], [5.318, 9.974, 13.502], [9.063, 2.403, 18.808], [2.725, 0.946, 16.549], [3.642, 9.629, 12.152], [9.493, 3.756, 15.066], [6.174, 1.953, 15.983], [6.269, 5.847, 15.046], [9.758, 7.225, 14.19], [3.834, 2.215, 18.907], [10.119, 7.641, 18.67]]}, "notes_on_the_results": {"known_limit": "Where our DFT code holds a lanthanide's 4f shell in the core, it uses pslibrary's PAW files with an added f projector. That projector was set by agreement with VASP, so a repeat in VASP isn't wholly independent. "}, "run_times": ["melt and quench of 2 cells with the learned potential PET-MAD, 64 runs (167 atoms): 3,159 to 6,174 s each on 4 vCPUs (AMD EPYC).", "r²SCAN relaxation in our DFT code, 128 runs (167 atoms): 173 to 892 s each on 16 vCPUs (AMD EPYC, Intel Xeon).", "HSE06 single point in our DFT code, 4 runs (167 atoms): 528 to 905 s each on 16 vCPUs (AMD EPYC)."]}